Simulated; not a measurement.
{"formula": "C8H10MnN4O6", "space_group": "P2_1/c", "property": "relaxed structure and formation energy", "method": {"name": "r²SCAN+rVV10", "program": "dft", "known_error": "On molecular and organic crystals with hydrogen in our tests, none with a Hubbard U, it put 14 formation energies 0.1 eV per atom below their measured enthalpies, and made volumes 5% too small, on average. Its competing phases and elements may have used any of our builds. Put on one zero, their energies agreed within 0.13 meV per atom in nine of ten, but about one magnetic run in fifty ended in another state."}, "notes": ["The hull is built from a list of measured and predicted phases of these elements, in the same method. Most of those were relaxed by a learned potential and then loosely by DFT, which in a few left the potential's cell as it was.", "In our tests the cohesive energies of 22 transition metals missed by 0.4 eV per atom on average, and a compound carries its elements' errors in proportion.", "The formation energy leaves out zero-point energy, which matters with so much hydrogen, and in our tests those of compounds rich in N–H bonds lay 0.06 to 0.19 eV per atom below their measured enthalpies.", "The cohesive energy is relative to free atoms, and not to free molecules.", "An organic compound can lie far above the hull and still keep, since its bonds change only over high barriers.", "The groups are judged by their atoms' distances, and leave out bonds to metals.", "A label such as C1 counts that element's sites, in the structure's order.", "The formation energy is relative to antiferromagnetic δ-Mn (lower in r²SCAN+rVV10 than its usual form), graphite, O₂ molecules, N₂ molecules and H₂ molecules.", "Our list of phases has no other structure of this formula, so none was compared.", "Without a U, the gap in r²SCAN+rVV10 of a compound with moments on an open d shell can be several times too narrow.", "r²SCAN+rVV10 can choose the wrong magnetic order, or give one to a crystal that really has none."], "caution": "Some of these results are doubtful; see the notes after them.", "structure": {"cell": {"a": 5.046, "b": 11.635, "c": 9.096, "beta": 98.35}, "sites": [["Mn", "2a", 0, 0, 0], ["C", "4e", 0.0169, 0.2482, 0.9105], ["C", "4e", 0.0582, 0.6357, 0.0871], ["C", "4e", 0.2166, 0.1904, 0.8311], ["C", "4e", 0.2404, 0.6319, 0.988], ["O", "4e", 0.2424, 0.0822, 0.8513], ["O", "4e", 0.3096, 0.0255, 0.1899], ["O", "4e", 0.3488, 0.2508, 0.2527], ["N", "4e", 0.1134, 0.6857, 0.4985], ["N", "4e", 0.2669, 0.7395, 0.9384], ["H", "4e", -0.0084, 0.5652, 0.1492], ["H", "4e", 0.3381, 0.1062, 0.221], ["H", "4e", 0.3484, 0.5624, 0.9456], ["H", "4e", 0.3882, 0.7386, 0.362], ["H", "4e", 0.4834, 0.5124, 0.6844]], "relaxed_in": "r²SCAN+rVV10", "before_relaxation": {"source": "a measured one from the Crystallography Open Database", "space_group": "P2_1/c", "cell": {"a": 5.153, "b": 11.705, "c": 9.415, "beta": 95.15}, "sites": [["Mn", "2a", 0, 0, 0], ["C", "4e", 0.0139, 0.2489, 0.9144], ["C", "4e", 0.0655, 0.637, 0.084], ["C", "4e", 0.2152, 0.1916, 0.8338], ["C", "4e", 0.2469, 0.6339, 0.9857], ["O", "4e", 0.2423, 0.0844, 0.8526], ["O", "4e", 0.3009, 0.0243, 0.1769], ["O", "4e", 0.3443, 0.2488, 0.2564], ["N", "4e", 0.1125, 0.6858, 0.4944], ["N", "4e", 0.2695, 0.7399, 0.9351], ["H", "4e", 0.0084, 0.5768, 0.1376], ["H", "4e", 0.3243, 0.0937, 0.2016], ["H", "4e", 0.3374, 0.5697, 0.9592], ["H", "4e", 0.3726, 0.7417, 0.3719], ["H", "4e", 0.4487, 0.5061, 0.669]]}}, "values": {"formation_energy_eV_per_atom": -0.566, "energy_above_hull_meV_per_atom": 177, "cohesive_energy_eV_per_atom": 4.87, "band_gap_eV": 2.2, "gap_is_direct": false, "least_direct_gap_eV": 2.35, "density_g_per_cm3": 1.97, "volume_Å3_per_atom": 9.11, "magnetic_order": "antiferromagnetic", "kind_of_order_is_decided_in_this_method": false, "net_moment_μB_per_formula_unit": 0.0, "covalent_groups_of_non_metals_per_formula_unit": {"C4H3N2O2": 2, "H2O": 2}, "dimensions_of_bonding": 0, "is_polar": false, "nearest_neighbours_Å": {"O–H": 0.99, "N–H": 1.02, "C–H": 1.08, "C–O": 1.25, "N–N": 1.33, "C–N": 1.34, "Mn–O": 2.17}, "neighbours": {"Mn": "4 O at 2.17 Å and 2 N at 2.24 Å [MnO₄N₂ octahedron, angles 75 to 105°]", "C1": "1 N at 1.34 Å and 2 C at 1.40 and 1.48 Å", "C2": "1 H at 1.08 Å and 2 C at 1.38 and 1.40 Å (C–C–C 104°)", "C3": "2 O at 1.25 and 1.28 Å (125° apart) and 1 C at 1.48 Å", "C4": "1 H at 1.08 Å, 1 N at 1.34 Å and 1 C at 1.38 Å (N–C–C 107°)", "O1": "1 C at 1.28 Å and 1 Mn at 2.17 Å (C–O–Mn 118°)", "O2": "2 H at 0.99 Å (110° apart) and 1 Mn at 2.17 Å", "O3": "1 C at 1.25 Å", "N1": "1 N at 1.33 Å, 1 C at 1.34 Å (N–N–C 105°) and 1 Mn at 2.24 Å", "N2": "1 H at 1.02 Å, 1 N at 1.33 Å and 1 C at 1.34 Å (N–N–C 112°)", "H1 and H3": "1 C at 1.08 Å", "H2 and H5": "1 O at 0.99 Å, facing 1 O at 1.68 to 1.71 Å (O–H···O 171°)", "H4": "1 N at 1.02 Å, facing 1 O at 1.81 Å (N–H···O 159°)"}, "lowest_mixture_of_other_formulas": [{"formula": "NH4CH2O2N", "space_group": "Ibam", "share_of_atoms": 0.632, "formation_energy_eV_per_atom": -0.731, "structure_is_from": "the Materials Project"}, {"formula": "C", "share_of_atoms": 0.191}, {"formula": "MnCO3", "space_group": "R-3c", "share_of_atoms": 0.138, "formation_energy_eV_per_atom": -1.782, "structure_is_from": "the Materials Project"}, {"formula": "N2", "space_group": "P4_2/mnm", "share_of_atoms": 0.023, "formation_energy_eV_per_atom": -0.047, "structure_is_from": "the Materials Project"}, {"formula": "Mn3O4", "space_group": "I4_1/amd", "share_of_atoms": 0.016, "formation_energy_eV_per_atom": -2.125}], "energy_above_that_mixture_meV_per_atom": 177}, "measured": ["Measured at 298 K: a = 5.153 Å, b = 11.705 Å, c = 9.415 Å and β = 95.15° (Wang et al., Zeitschrift für Kristallographie - New Crystal Structures, 2018; COD 8106050). The relaxed volume is 6.6% smaller. In the measured cell, the relaxed fractional coordinates put every atom but H within 0.13 Å of its measured place, and every H within 0.24 Å. A measured place of H is often rough, above all where it was found with X-rays, which hardly see H and put it too near the atom that it is bonded to."], "notes_on_the_results": {"notes": ["DFT reaches this structure both by itself and after a learned potential has taken the relaxation's first steps. No distortion of lower symmetry was looked for, except any that an order of spins or orbitals brings, so the crystal may be unstable against one.", "The lowest orders that were compared lie within 1 meV per magnetic atom of each other, so in this method the crystal would order only below about 10 K, if at all, unless other pairs of spins couple more strongly.", "Its volume ends 7% smaller than in the measured structure from which it began. The calculation leaves out thermal and zero-point expansion.", "The strongest bonds, judged by their lengths, form separate MnC₈O₆N₄H₁₀ groups, and the shortest contact between those is O–H at 1.68 Å. Between atoms other than H it is O–O at 2.66 Å.", "The magnetic order is undecided, since the lowest states are too close to rank with confidence.", "The gap depends on the order: in r²SCAN+rVV10 and on the same k-points, another state, with a net moment of 5.0 μB per formula unit, has a gap that is 0.07 eV narrower.", "The band gap is indirect, from Γ to the zone-boundary point k = (0.5, 0, 0). The least direct gap lies at the zone-boundary point k = (0.5, 0.5, 0). Here k is in the reciprocal axes of the conventional cell."]}, "run_times": {"relaxation_and_ground_state": ["The learned potential PET-OMat, first guess at the structure, which DFT may not use (58 atoms): 38 s on 4 vCPUs (AMD EPYC).", "r²SCAN+rVV10 single point, 11 runs (spin-polarised): from 7 s (58 atoms, 12 k-points, light settings) to 33 s (58 atoms, 20 k-points) on 16 vCPUs, summing to 2.7 min.", "r²SCAN+rVV10 relaxation, 5 runs (58 atoms, spin-polarised): from 13 s (16 k-points, 2 steps) to 40 s (20 k-points, 13 steps) on 16 vCPUs, summing to 2.4 min.", "r²SCAN+rVV10 single point with band energies, 2 runs (58 atoms, 84 k-points, spin-polarised): 53 s (bands at 69 k-points) and 78 s (bands at 105 k-points) on 16 vCPUs (AMD EPYC).", "Together these used 2.0 vCPU-hours."]}}